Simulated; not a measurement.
{"material": "Al(111) on Y₂SiO₅(001) (X2 oxyorthosilicate structure)", "family": "metal films on ceramics with which they would react", "design": {"metal": "Al(111)", "substrate": "Y2SiO5(001)"}, "interface": "Al(111) on Y₂SiO₅(001) (X2 oxyorthosilicate structure)", "metal_structure": "fcc", "model": "A clean film on a clean face, at 0 K. It is strained to a common cell with at least six of its atoms to a layer, and never to a smaller one or a multiple of that, even where the two lattices match, so it usually meets the face at many different sites. The work of adhesion is the work to part them, or twice the metal's surface energy if that is less. The contact angle follows from it by the Young–Dupré equation.", "method": "r²SCAN+rVV10 with PAW at 450 eV, in the DFT code. The learned potential PET-MAD searched for the face's reconstruction and the film's placing, and DFT relaxed the lowest that it found, with the ceramic's lower half held and the film's outer layers rigid. There is no dipole correction. Each material's crystal and surface energy, and an insulator's band edges, were calculated once beforehand, and aren't among this design's timed runs.", "check_against_measurements": {"summary": "This method failed its check. On 45 pairs that would react, changes in the work of adhesion were 1.3 J/m² from those of liquid drops, mostly read at second hand, where 0.45 was allowed and predicting none gives 0.94. Under half of the large changes had the right sign. The drops' works were divided by 0.78, for temperature. A real drop lies on the products of its reaction, while this film lies on the unreacted crystal. The angle was not scored, and the height and any barrier are unchecked.", "properties": {}}, "caution": "Some of these results are doubtful; see the notes after them.", "work_of_adhesion_J_per_m2": 1.04, "work_to_part_J_per_m2": 1.04, "work_to_part_before_sides_relax_J_per_m2": 1.76, "work_to_part_by_PET_MAD_J_per_m2": 0.94, "given_back_as_sides_relax_J_per_m2": {"film": 0.4, "ceramic": 0.31}, "contact_angle_degrees": 90, "metal_surface_energy_J_per_m2": 1.03, "ceramic_surface_energy_mean_of_both_faces_J_per_m2": 1.57, "first_layer_above_highest_ceramic_atom_angstrom": 2.19, "first_layer_to_nearest_ceramic_atom": {"Al–Y": {"least_angstrom": 2.9, "mean_angstrom": 3.5, "film_atoms": 20, "film_atoms_near_the_least": 9, "near_means_within_angstrom": 0.35}, "Al–O": {"least_angstrom": 1.79, "mean_angstrom": 3.08, "film_atoms": 20, "film_atoms_near_the_least": 6, "near_means_within_angstrom": 0.35}, "Al–Si": {"least_angstrom": 3.27, "mean_angstrom": 4.47, "film_atoms": 20, "film_atoms_near_the_least": 3, "near_means_within_angstrom": 0.35}}, "in_the_top_angstrom_of_a_cell_of_the_bare_face": "4 O and 1 Y", "area_angstrom2": 144.6, "film_principal_strains": [0.0675, -0.0173], "angle_as_laid_between_film_shortest_in_plane_bond_and_face_shortest_repeat_degrees": 15.1, "k_mesh": [3, 2, 1], "electron_barrier_with_HSE06_edges_eV": 2.45, "ceramic_HSE06_gap_on_its_mesh_eV": 6.59, "barrier_range_over_the_middle_atoms_eV": 0.64, "barrier_definition": "The bulk's HSE06 conduction edge, lined up on the electrostatic potential at the slab's middle atoms, less the slab's r²SCAN+rVV10 Fermi level. The range is the span of those atoms' line-ups. That span is between single sites of a thin, relaxed slab, and isn't the mean's error. In 173 test designs the innermost atoms alone moved the mean by at most about 0.25 eV.", "bulk_HSE06_and_r2SCAN_edges_seconds_on_16_CPUs": 223, "crystals": ["Y₂SiO₅ is indexed in C2/c, with a = 14.403 Å, b = 6.693 Å, c = 10.373 Å, β = 122.2°, as DFT relaxed it. It started from the Crystallography Open Database's entry 1542007, which PET-MAD relaxed first."], "structure_relaxed_by_PET_MAD": {"cell_angstrom": [[-5.12, -6.069, 0.0], [13.582, -12.139, 0.0], [0.0, 0.0, 28.05]], "elements": ["Y", "Y", "Y", "O", "O", "O", "O", "O", "O", "O", "O", "O", "Y", "Y", "Y", "O", "O", "O", "O", "O", "O", "Si", "Si", "Si", "Si", "Si", "Si", "O", "O", "O", "O", "O", "O", "Y", "Y", "Y", "O", "O", "O", "O", "O", "O", "O", "O", "O", "Y", "Y", "Y", "Y", "Y", "Y", "O", "O", "O", "O", "O", "O", "O", "O", "O", "Y", "Y", "Y", "O", "O", "O", "O", "O", "O", "Si", "Si", "Si", "Si", "Si", "Si", "O", "O", "O", "O", "O", "O", "Y", "Y", "Y", "O", "O", "O", "O", "O", "O", "O", "O", "O", "Y", "Y", "Y", "Al", "Al", "Al", "Al", "Al", "Al", "Al", "Al", "Al", "Al", "Al", "Al", "Al", "Al", "Al", "Al", "Al", "Al", "Al", "Al", "Al", "Al", "Al", "Al", "Al", "Al", "Al", "Al", "Al", "Al", "Al", "Al", "Al", "Al", "Al", "Al", "Al", "Al", "Al", "Al", "Al", "Al", "Al", "Al", "Al", "Al", "Al", "Al", "Al", "Al", "Al", "Al", "Al", "Al", "Al", "Al", "Al", "Al", "Al", "Al", "Al", "Al", "Al", "Al", "Al", "Al", "Al", "Al", "Al", "Al", "Al", "Al", "Al", "Al", "Al", "Al", "Al", "Al", "Al", "Al"], "positions_angstrom": [[-3.881, -7.128, 5.669], [6.88, -13.198, 5.669], [4.06, -7.128, 5.669], [1.814, -6.316, 5.5], [12.575, -12.386, 5.5], [4.635, -12.386, 5.5], [2.164, -2.97, 5.752], [7.805, -15.109, 5.752], [4.985, -9.04, 5.752], [4.792, -5.138, 6.25], [-3.149, -5.138, 6.25], [7.612, -11.208, 6.25], [3.616, -10.495, 6.514], [0.795, -4.426, 6.514], [11.556, -10.495, 6.514], [-0.164, -7.99, 6.462], [10.597, -14.059, 6.462], [7.777, -7.99, 6.462], [2.528, -8.464, 6.711], [-0.293, -2.395, 6.711], [5.348, -14.534, 6.711], [1.278, -7.388, 6.63], [12.039, -13.457, 6.63], [4.098, -13.457, 6.63], [5.435, -5.522, 7.696], [-2.506, -5.522, 7.696], [8.255, -11.592, 7.696], [-2.897, -7.14, 7.769], [7.864, -13.209, 7.769], [5.044, -7.14, 7.769], [1.891, -11.301, 7.824], [-0.93, -5.231, 7.824], [9.832, -11.301, 7.824], [-1.562, -9.077, 7.683], [9.199, -15.147, 7.683], [6.379, -9.077, 7.683], [1.5, -6.542, 8.027], [12.261, -12.612, 8.027], [4.32, -12.612, 8.027], [4.325, -9.806, 8.432], [1.505, -3.737, 8.432], [7.146, -15.876, 8.432], [4.541, -4.798, 8.832], [-3.4, -4.798, 8.832], [7.361, -10.867, 8.832], [3.204, -7.774, 9.018], [0.383, -1.705, 9.018], [6.024, -13.844, 9.018], [3.294, -11.349, 9.629], [0.478, -5.278, 9.634], [11.24, -11.348, 9.633], [-0.899, -8.285, 9.684], [9.878, -14.333, 9.684], [7.027, -8.264, 9.66], [2.198, -9.348, 10.346], [-0.583, -3.274, 10.339], [10.185, -9.335, 10.313], [2.166, -6.527, 10.677], [12.938, -12.601, 10.688], [4.999, -12.621, 10.689], [0.095, -10.027, 10.943], [-2.696, -3.908, 10.917], [8.06, -9.983, 10.885], [1.832, -1.795, 10.88], [7.488, -13.939, 10.869], [4.633, -7.882, 10.884], [6.534, -5.939, 10.9], [-1.396, -5.93, 10.921], [9.355, -11.975, 10.887], [-1.705, -7.556, 10.88], [9.067, -13.601, 10.881], [6.213, -7.56, 10.866], [5.274, -11.737, 12.028], [2.414, -5.706, 12.058], [13.196, -11.733, 12.04], [3.936, -10.786, 12.036], [1.092, -4.733, 12.112], [11.838, -10.802, 12.097], [3.814, -5.026, 12.209], [-4.138, -4.914, 12.146], [6.678, -11.07, 12.159], [3.054, -8.758, 12.248], [0.269, -2.652, 12.242], [5.916, -14.781, 12.221], [-0.902, -8.068, 12.212], [9.875, -14.061, 12.225], [7.034, -8.076, 12.183], [1.41, -10.127, 13.052], [-1.419, -3.934, 13.017], [9.299, -9.968, 12.878], [2.018, -6.861, 13.223], [12.938, -12.852, 13.253], [4.879, -12.824, 13.242], [2.424, -12.202, 13.052], [-0.482, -6.085, 13.101], [10.214, -12.056, 13.119], [10.985, -18.296, 15.705], [6.673, -21.93, 14.764], [7.971, -18.831, 15.118], [12.96, -20.22, 15.757], [8.73, -23.444, 15.933], [9.75, -20.833, 15.713], [14.639, -22.134, 14.825], [15.734, -19.197, 15.111], [11.761, -22.749, 15.728], [16.215, -24.17, 15.98], [17.395, -21.42, 15.671], [13.465, -24.847, 15.651], [17.357, -27.751, 14.577], [18.479, -25.402, 15.095], [15.054, -27.079, 15.715], [19.86, -28.812, 15.781], [20.988, -26.223, 15.682], [17.131, -29.937, 15.894], [22.703, -28.373, 15.722], [18.965, -31.948, 15.841], [9.695, -19.18, 17.97], [10.885, -16.412, 17.909], [6.917, -19.785, 18.008], [11.522, -21.264, 17.992], [12.586, -18.582, 18.022], [8.618, -21.868, 18.049], [13.368, -23.337, 17.958], [14.458, -20.624, 17.982], [10.444, -24.003, 17.985], [15.051, -25.538, 18.011], [16.226, -22.654, 18.052], [12.191, -26.063, 17.964], [16.85, -27.696, 17.893], [17.974, -24.916, 17.924], [13.941, -28.286, 17.933], [18.675, -29.844, 18.053], [19.667, -27.078, 17.956], [20.739, -24.391, 17.992], [21.521, -29.227, 18.017], [22.59, -26.511, 17.998], [8.435, -20.246, 20.246], [9.548, -17.515, 20.246], [10.661, -14.784, 20.246], [10.216, -22.371, 20.246], [11.329, -19.639, 20.246], [12.442, -16.908, 20.246], [11.997, -24.495, 20.246], [13.11, -21.764, 20.246], [14.223, -19.032, 20.246], [13.778, -26.619, 20.246], [14.891, -23.888, 20.246], [16.004, -21.157, 20.246], [15.56, -28.743, 20.246], [16.673, -26.012, 20.246], [17.786, -23.281, 20.246], [17.341, -30.868, 20.246], [18.454, -28.136, 20.246], [19.567, -25.405, 20.246], [20.235, -30.261, 20.246], [21.348, -27.53, 20.246], [11.106, -18.021, 22.55], [7.099, -21.359, 22.55], [8.212, -18.628, 22.55], [12.888, -20.145, 22.55], [8.88, -23.483, 22.55], [9.993, -20.752, 22.55], [14.669, -22.269, 22.55], [15.782, -19.538, 22.55], [11.774, -22.876, 22.55], [16.45, -24.394, 22.55], [17.563, -21.662, 22.55], [13.556, -25.001, 22.55], [18.231, -26.518, 22.55], [19.344, -23.787, 22.55], [15.337, -27.125, 22.55], [20.012, -28.642, 22.55], [21.125, -25.911, 22.55], [17.118, -29.249, 22.55], [22.907, -28.035, 22.55], [18.899, -31.374, 22.55]]}, "structure_relaxed_by_DFT": {"cell_angstrom": [[-5.12, -6.069, 0.0], [13.582, -12.139, 0.0], [0.0, 0.0, 28.05]], "elements": ["Y", "Y", "Y", "O", "O", "O", "O", "O", "O", "O", "O", "O", "Y", "Y", "Y", "O", "O", "O", "O", "O", "O", "Si", "Si", "Si", "Si", "Si", "Si", "O", "O", "O", "O", "O", "O", "Y", "Y", "Y", "O", "O", "O", "O", "O", "O", "O", "O", "O", "Y", "Y", "Y", "Y", "Y", "Y", "O", "O", "O", "O", "O", "O", "O", "O", "O", "Y", "Y", "Y", "O", "O", "O", "O", "O", "O", "Si", "Si", "Si", "Si", "Si", "Si", "O", "O", "O", "O", "O", "O", "Y", "Y", "Y", "O", "O", "O", "O", "O", "O", "O", "O", "O", "Y", "Y", "Y", "Al", "Al", "Al", "Al", "Al", "Al", "Al", "Al", "Al", "Al", "Al", "Al", "Al", "Al", "Al", "Al", "Al", "Al", "Al", "Al", "Al", "Al", "Al", "Al", "Al", "Al", "Al", "Al", "Al", "Al", "Al", "Al", "Al", "Al", "Al", "Al", "Al", "Al", "Al", "Al", "Al", "Al", "Al", "Al", "Al", "Al", "Al", "Al", "Al", "Al", "Al", "Al", "Al", "Al", "Al", "Al", "Al", "Al", "Al", "Al", "Al", "Al", "Al", "Al", "Al", "Al", "Al", "Al", "Al", "Al", "Al", "Al", "Al", "Al", "Al", "Al", "Al", "Al", "Al", "Al"], "positions_angstrom": [[-3.881, -7.128, 5.669], [6.88, -13.198, 5.669], [4.06, -7.128, 5.669], [1.814, -6.316, 5.5], [12.575, -12.386, 5.5], [4.635, -12.386, 5.5], [2.164, -2.97, 5.752], [7.805, -15.109, 5.752], [4.985, -9.04, 5.752], [4.792, -5.138, 6.25], [-3.149, -5.138, 6.25], [7.612, -11.208, 6.25], [3.616, -10.495, 6.514], [0.795, -4.426, 6.514], [11.556, -10.495, 6.514], [-0.164, -7.99, 6.462], [10.597, -14.059, 6.462], [7.777, -7.99, 6.462], [2.528, -8.464, 6.711], [-0.293, -2.395, 6.711], [5.348, -14.534, 6.711], [1.278, -7.388, 6.63], [12.039, -13.457, 6.63], [4.098, -13.457, 6.63], [5.435, -5.522, 7.696], [-2.506, -5.522, 7.696], [8.255, -11.592, 7.696], [-2.897, -7.14, 7.769], [7.864, -13.209, 7.769], [5.044, -7.14, 7.769], [1.891, -11.301, 7.824], [-0.93, -5.231, 7.824], [9.832, -11.301, 7.824], [-1.562, -9.077, 7.683], [9.199, -15.147, 7.683], [6.379, -9.077, 7.683], [1.5, -6.542, 8.027], [12.261, -12.612, 8.027], [4.32, -12.612, 8.027], [4.325, -9.806, 8.432], [1.505, -3.737, 8.432], [7.146, -15.876, 8.432], [4.541, -4.798, 8.832], [-3.4, -4.798, 8.832], [7.361, -10.867, 8.832], [3.204, -7.774, 9.018], [0.383, -1.705, 9.018], [6.024, -13.844, 9.018], [3.285, -11.346, 9.636], [0.474, -5.277, 9.652], [11.241, -11.347, 9.644], [-0.884, -8.258, 9.65], [9.892, -14.311, 9.656], [7.043, -8.237, 9.626], [2.201, -9.353, 10.315], [-0.565, -3.277, 10.317], [10.199, -9.332, 10.283], [2.165, -6.56, 10.681], [12.944, -12.622, 10.682], [5.007, -12.617, 10.658], [0.097, -10.006, 10.951], [-2.678, -3.876, 10.925], [8.079, -9.96, 10.873], [1.845, -1.807, 10.844], [7.502, -13.936, 10.837], [4.645, -7.896, 10.849], [6.523, -5.932, 10.884], [-1.408, -5.918, 10.9], [9.355, -11.962, 10.863], [-1.696, -7.544, 10.853], [9.08, -13.585, 10.858], [6.221, -7.552, 10.841], [5.276, -11.73, 12.001], [2.405, -5.728, 12.066], [13.203, -11.74, 12.029], [3.931, -10.784, 11.988], [1.084, -4.751, 12.077], [11.854, -10.794, 12.037], [3.805, -5.031, 12.181], [-4.123, -4.926, 12.11], [6.679, -11.052, 12.115], [3.06, -8.754, 12.227], [0.298, -2.646, 12.24], [5.95, -14.773, 12.202], [-0.892, -8.064, 12.178], [9.887, -14.051, 12.196], [7.054, -8.074, 12.146], [1.397, -10.109, 13.015], [-1.415, -3.885, 12.981], [9.32, -9.948, 12.83], [2.048, -6.875, 13.242], [12.942, -12.832, 13.258], [4.901, -12.821, 13.206], [2.419, -12.201, 13.04], [-0.515, -6.078, 13.108], [10.237, -12.047, 13.114], [10.981, -18.247, 15.631], [6.699, -21.86, 14.729], [7.964, -18.819, 15.132], [12.894, -20.202, 15.674], [8.726, -23.435, 15.868], [9.795, -20.842, 15.628], [14.552, -22.139, 14.77], [15.704, -19.26, 15.136], [11.769, -22.787, 15.644], [16.192, -24.192, 15.93], [17.362, -21.519, 15.62], [13.497, -24.889, 15.554], [17.348, -27.695, 14.503], [18.498, -25.359, 15.049], [15.007, -27.166, 15.598], [19.821, -28.773, 15.722], [21.004, -26.182, 15.618], [17.1, -29.86, 15.826], [22.722, -28.317, 15.642], [18.93, -31.883, 15.772], [9.713, -19.167, 17.861], [10.933, -16.391, 17.81], [6.941, -19.78, 17.876], [11.535, -21.276, 17.883], [12.613, -18.591, 17.927], [8.642, -21.86, 17.94], [13.418, -23.329, 17.845], [14.501, -20.621, 17.825], [10.45, -24.013, 17.87], [15.046, -25.581, 17.904], [16.231, -22.666, 17.962], [12.21, -26.072, 17.859], [16.868, -27.686, 17.793], [17.972, -24.912, 17.853], [13.946, -28.304, 17.839], [18.673, -29.863, 17.946], [19.687, -27.073, 17.868], [20.747, -24.394, 17.891], [21.514, -29.247, 17.893], [22.594, -26.534, 17.901], [8.435, -20.258, 20.107], [9.548, -17.527, 20.107], [10.661, -14.796, 20.107], [10.216, -22.382, 20.107], [11.33, -19.651, 20.107], [12.443, -16.92, 20.107], [11.998, -24.507, 20.107], [13.111, -21.775, 20.107], [14.224, -19.044, 20.107], [13.779, -26.631, 20.107], [14.892, -23.9, 20.107], [16.005, -21.168, 20.107], [15.56, -28.755, 20.107], [16.673, -26.024, 20.107], [17.786, -23.293, 20.107], [17.341, -30.879, 20.107], [18.454, -28.148, 20.107], [19.567, -25.417, 20.107], [20.236, -30.272, 20.107], [21.349, -27.541, 20.107], [11.107, -18.032, 22.41], [7.099, -21.371, 22.41], [8.212, -18.639, 22.41], [12.888, -20.157, 22.41], [8.881, -23.495, 22.41], [9.994, -20.764, 22.41], [14.669, -22.281, 22.41], [15.782, -19.55, 22.41], [11.775, -22.888, 22.41], [16.45, -24.405, 22.41], [17.564, -21.674, 22.41], [13.556, -25.012, 22.41], [18.232, -26.53, 22.41], [19.345, -23.798, 22.41], [15.337, -27.137, 22.41], [20.013, -28.654, 22.41], [21.126, -25.923, 22.41], [17.119, -29.261, 22.41], [22.907, -28.047, 22.41], [18.9, -31.385, 22.41]]}, "notes_on_the_results": {"warnings": ["The first layer's atoms have moved sideways against one another by 0.5 Å in rms, so that layer has turned or rearranged under the rest of the film, and the results are for that structure. In PET-MAD this placing takes 0.94 J/m² to part, against a median of 0.84 for all 16.", "By PET-MAD's energies of known phases, these two would react, by 0.20 eV an atom. This is their contact before any new phase has grown."]}, "run_times": ["search of a film's placings with PET-MAD (176 atoms): 188 s on 16 vCPUs (AMD EPYC).", "r²SCAN+rVV10 relaxation of a slab, 6 runs (80 to 176 atoms): 66 to 1,086 s each on 16 vCPUs (AMD EPYC, Intel Xeon).", "r²SCAN+rVV10 levels of a slab (176 atoms): 81 s on 16 vCPUs (AMD EPYC)."]}